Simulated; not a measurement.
{"formula": "AgCu(BF4)2", "space_group": "P-3m1", "property": "band gap", "method": {"name": "HSE06, without phonons or spin–orbit coupling, but for the values that name the coupling", "program": "dft", "known_error": "In our tests on 80 compounds of Cu or Ag, HSE06 missed the measured gap by 0.35 eV on average, and was usually too narrow."}, "values": {"band_gap_eV": 3.33, "gap_type": "indirect, but nearly direct", "valence_top_at": "M", "conduction_bottom_at": "Γ", "least_direct_gap_eV": 3.35, "least_direct_gap_at": "Γ", "band_gap_with_spin_orbit_eV": 3.29}, "structure": {"cell": {"a": 5.101, "c": 7.027}, "sites": [["Ag", "1a", 0, 0, 0], ["Cu", "1b", 0, 0, 0.5], ["B", "2d", "1/3", "2/3", 0.2135], ["F", "2d", "1/3", "2/3", 0.0163], ["F", "6i", 0.1833, 0.8167, 0.2811]], "relaxed_in": "r²SCAN", "starting_structure": "a calculated one from the Alexandria database"}, "ground_state": {"method": "r²SCAN", "program": "dft", "energy_above_hull_meV_per_atom": 65, "band_gap_eV": 1.17, "magnetic_order": "none"}, "notes_on_the_results": {"notes": ["The gap with spin–orbit coupling is HSE06's, less the 0.04 eV that the coupling takes from the gap in r²SCAN on this structure."]}, "run_times": {"this_property": ["HSE06 single point with band energies (12 atoms, 108 k-points, bands at 2 k-points): 26 s on 16 vCPUs (AMD EPYC).", "r²SCAN+SOC single point with band energies (12 atoms, 72 k-points, with a search for the band edges over many further k-points): 9 s on 16 vCPUs (AMD EPYC).", "Together these used 9.3 vCPU-minutes.", "Of these, the runs added for a study of the band edges with spin–orbit coupling (methods run: r²SCAN+SOC) used 2.4 vCPU-minutes.", "A calculation may also rest on runs that weren't added for it."]}}